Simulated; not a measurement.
{"formula": "Cu3SbS4", "space_group": "I-42m", "property": "surface energy and work function", "of": {"face": "(0 0 1)", "termination": "half a plane of Cu, with 2 S at 1.27 Å beneath it as cut"}, "method": {"name": "r²SCAN on a slab", "program": "dft", "known_error": "In our r²SCAN tests, work functions were 0.2 eV too low on average and up to 0.7 (37 faces of 16 crystals), and five elements' mean surface energies within 21% of measurement; compounds' are untested."}, "notes": ["The surface stress is rough: in our test on one face of a metal, it went from 0.8 to 1.9 N/m with the mesh and the thickness.", "The cut leaves half of one plane on each side, and a face that ends in a whole plane can have very different values.", "The cut breaks 13.9 Cu–S (2.29 Å) bonds per nm², for the two new faces together.", "The slab is bare and stoichiometric. A learned potential (PET-OMat) chose its cut and starting positions, from which r²SCAN relaxed it. A reconstruction may have been missed, and no other thickness was tried.", "The values leave out spin–orbit coupling.", "The remaining notes are on the crystal's structure and ground state.", "r²SCAN puts Cu's and Ag's filled d levels too high, so such a compound's gap is typically 0.6 to 1.1 eV too narrow, and can close."], "caution": "Some of these results are doubtful; see the notes after them.", "values": {"surface_energy_J_per_m2": 0.44, "work_function_eV": 4.92, "tensile_surface_stress_averaged_over_directions_N_per_m": -0.1, "outer_atoms_move_out_from_slab_middle_A": {"Cu": -1.07}}, "structure": {"cell": {"a": 5.371, "c": 10.741}, "sites": [["Cu", "2a", 0, 0, 0], ["Cu", "4d", 0, 0.5, 0.25], ["Sb", "2b", 0, 0, 0.5], ["S", "8i", 0.238, 0.238, 0.1317]], "relaxed_in": "r²SCAN", "starting_structure": "a measured one from the Crystallography Open Database", "slab": {"atoms": 24, "thickness_A": 16.1, "surface_cell": {"a": 5.37, "b": 5.37, "gamma": 90.0}}}, "ground_state": {"method": "r²SCAN", "program": "dft", "energy_above_hull_meV_per_atom": 15, "magnetic_order": "none"}, "notes_on_the_results": {"notes": ["Relaxing moves Cu atoms by up to 1.1 Å, so the values are of a face that has rearranged, and may no longer end as it was cut.", "The slab has a gap of 0.10 eV, at whose middle the Fermi level is taken."]}, "run_times": {"this_property": ["The learned potential PET-OMat, first guess at the structure, which DFT may not use (8 atoms): 12 s on 4 vCPUs (AMD EPYC).", "The learned potential PET-OMat, screening and relaxations of candidate slabs, 3 runs (at most 112 atoms): from 50 s (1 face) to 4.8 min (13 faces) on 16 vCPUs, summing to 6.7 min.", "r²SCAN relaxation in a fixed cell, 4 runs (cell with vacuum): from 85 s (24 atoms, 49 k-points, 5 steps) to 12 min (48 atoms, 21 k-points, 4 steps) on 16 vCPUs (AMD EPYC), summing to 25 min.", "r²SCAN single point, 6 runs: from 30 s (8 atoms, 1,540 k-points) to 3.8 min (48 atoms, 45 k-points, cell with vacuum) on 16 vCPUs (AMD EPYC), summing to 9.0 min.", "r²SCAN single point, 2 runs (8 atoms): 2.1 min (1,458 k-points) and 3.3 min (1,573 k-points) on 4 vCPUs (AMD EPYC).", "r²SCAN single point with band energies (24 atoms, 121 k-points, bands at 28 k-points, cell with vacuum): 3.1 min on 16 vCPUs (AMD EPYC).", "Together these used 12 vCPU-hours.", "These runs were for 4 cuts of its faces together."]}}